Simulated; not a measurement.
{"formula": "Li4Ta3NbO12", "space_group": "R3", "property": "quasiparticle band gap", "method": {"name": "G₀W₀ from r²SCAN, without phonons or spin–orbit coupling, but for the values that name the coupling", "program": "dft", "known_error": "In our tests on 47 oxides of early transition metals, G₀W₀ from r²SCAN was nearly always too wide: by 0.3 eV on average against ten band gaps, and by 1.2 against 37 edges of absorption. With Ti, V or Cr that is probably partly because our basis is incomplete."}, "notes": ["Whether the gap is direct is left open, since the calculated cell is nearly 2 copies of a smaller one, whose bands it folds together.", "For the gap with spin–orbit coupling, each band edge is moved as the coupling moves it in r²SCAN.", "Excitons absorb light below this gap: by some tens of meV in a covalent semiconductor, by up to several tenths of an eV in an oxide, and by 1 to 4 eV where molecular ions or separate groups, such as NO₂⁻ or VO₄³⁻, hold them.", "The DFT code gives the quasiparticle levels, and our own scripts extrapolate them in plane waves and k-points and interpolate them onto a denser mesh of k-points."], "values": {"band_gap_eV": 5.62, "gap_type": null, "least_direct_gap_eV": null, "numerical_error_eV": 0.08, "quasiparticle_weight_at_valence_top": 0.76, "quasiparticle_weight_at_conduction_bottom": 0.8, "gap_between_the_same_states_in_r²SCAN_eV": 4.15, "gap_between_the_same_states_with_bare_exchange_eV": 14.6, "band_gap_with_spin_orbit_eV": 5.55}, "measured": ["Measured on LiNb0.25Ta0.75O3 (alloy, R3c): band gap 4.18 eV (diffuse reflectance)."], "structure": {"cell": {"a": 5.136, "c": 27.638}, "sites": [["Li", "3a", 0, 0, 0], ["Li", "3a", 0, 0, 0.2489], ["Li", "3a", 0, 0, 0.4987], ["Li", "3a", 0, 0, 0.7482], ["Ta", "3a", 0, 0, 0.1405], ["Ta", "3a", 0, 0, 0.3905], ["Ta", "3a", 0, 0, 0.8904], ["Nb", "3a", 0, 0, 0.6402], ["O", "9b", 0.0459, 0.7025, 0.3567], ["O", "9b", 0.0469, 0.3439, 0.1067], ["O", "9b", 0.0469, 0.3436, 0.6066], ["O", "9b", 0.0471, 0.703, 0.8567]], "relaxed_in": "r²SCAN", "starting_structure": "an ordered model of a disordered alloy, made by putting other elements into a structure from the Materials Project or the Crystallography Open Database and relaxing it with the learned potential PET-OMat"}, "ground_state": {"method": "r²SCAN", "program": "dft", "energy_above_hull_meV_per_atom": 1, "band_gap_eV": 4.15, "band_gap_with_spin_orbit_eV": 4.07, "magnetic_order": "none"}, "notes_on_the_results": {"notes": ["On 32 k-points, with the screening and the empty bands cut off at 100 eV, G₀W₀'s gap is an unconverged 5.39 eV. Extrapolating the mesh, from 16 and 32 points, changes that by −0.02 eV. Extrapolating the basis, by runs with harder PAW files and cutoffs of up to 260 eV on a coarser mesh, and by a remainder that is fitted to higher cutoffs in small cells, changes it by +0.25 eV. An edge lies between the mesh's points, where the correction is interpolated. The numerical error is about ±0.08 eV, mostly from the basis."]}, "run_times": {"this_property": ["G₀W₀@r²SCAN quasiparticle energies with their ground state, 4 runs (20 atoms): from 7 s (4 k-points, 546 bands, 100 eV screening cutoff) to 30 s (16 k-points, 546 bands, 100 eV screening cutoff) on 4 vCPUs (AMD EPYC), summing to 75 s.", "G₀W₀@r²SCAN quasiparticle energies with their ground state, 2 runs (20 atoms): 47 s (32 k-points, 546 bands, 100 eV screening cutoff) and 61 s (4 k-points, 2,093 bands, 260 eV screening cutoff) on 16 vCPUs (Intel Xeon).", "r²SCAN+SOC single point with band energies (20 atoms, 49 k-points, with a search for the band edges over many further k-points): 17 s on 16 vCPUs (AMD EPYC).", "r²SCAN single point with band energies (20 atoms, 49 k-points, bands at 2 k-points): 7 s on 4 vCPUs (Intel Xeon 6975P-C).", "Together these used 39 vCPU-minutes."]}}